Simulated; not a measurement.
{"formula": "CsYHgSe3", "space_group": "Cmcm", "property": "relaxed structure and ground state", "method": {"name": "PBEsol", "program": "dft", "in_general": "The crystal is relaxed with density functional theory in a plane-wave PAW code, using PBEsol, a GGA functional, with spin. DFT starts from a learned potential's guess (PET-MAD or PET-OMat) where that lies near the starting structure, and from the starting structure too where the guess goes far. A few collinear magnetic orders are tried wherever a moment survives, and the relaxation keeps the starting symmetry unless such an order lowers it. All this is at 0 K, for perfectly ordered crystals, without zero-point energy, spin–orbit coupling, a Hubbard U or long-range dispersion forces."}, "values": {"volume_Å3_per_atom": 30.43, "density_g_per_cm3": 6.0, "formation_energy_eV_per_atom": -1.265, "band_gap_eV": 1.38, "least_direct_gap_eV": 1.38, "magnetic_order": "none"}, "structure": {"cell": {"a": 4.21, "b": 15.871, "c": 10.93}, "sites": [["Cs", "4c", 0, 0.2538, 0.25], ["Y", "4a", 0, 0, 0], ["Hg", "4c", 0, 0.5442, 0.25], ["Se", "4c", 0, 0.9369, 0.25], ["Se", "8f", 0, 0.379, 0.5409]], "relaxed_in": "PBEsol", "starting_structure": "a measured one from the Crystallography Open Database", "before_relaxation": {"space_group": "Cmcm", "cell": {"a": 4.223, "b": 15.839, "c": 10.997}, "sites": [["Cs", "4c", 0, 0.2563, 0.25], ["Y", "4a", 0, 0, 0], ["Hg", "4c", 0, 0.5472, 0.25], ["Se", "4c", 0, 0.9399, 0.25], ["Se", "8f", 0, 0.3784, 0.5416]]}}, "measured": ["Measured at 153 K: a = 4.223 Å, b = 15.839 Å and c = 10.997 Å (Mitchell et al., Inorganic Chemistry, 2003; COD 4313795). The relaxed volume is 0.7% smaller. In the measured cell, the relaxed fractional coordinates put every atom within 0.05 Å of its measured place."], "notes_on_the_results": {"notes": ["Relaxed CsYHgSe₃: space group Cmcm, 12 atoms in the primitive cell, 30.43 Å³ per atom, 6.00 g/cm³", "Neighbours: Cs has 8 Se (2 at 3.59 and 6 at 3.75 Å). Y has 6 Se (4 at 2.88 and 2 at 2.91 Å) [YSe₆ octahedron, angles 85 to 95°]. Hg has 4 Se (2 at 2.59 and 2 at 2.71 Å) [HgSe₄ tetrahedron, angles 102 to 124°]. Se1 has 2 Hg at 2.71 Å, 2 Y at 2.91 Å and 2 Cs at 3.59 Å. Se2 has 1 Hg at 2.59 Å, 2 Y at 2.88 Å and 3 Cs at 3.75 Å. The shortest Y–Hg distance is 3.52 Å and Cs–Hg 3.94 Å.", "Formation energy: −1.265 eV per atom, from bcc Cs (space group Im-3m), hcp Y (space group P6_3/mmc), solid Hg (space group R-3m) and trigonal Se (space group P3_121).", "Magnetism: no moments survive from a start with parallel spins.", "Band gap (PBEsol): 1.38 eV, direct, at Γ."]}, "run_times": {"this_calculation": ["PBEsol single point, 2 runs (12 atoms): 11 s (120 k-points) and 12 s (24 k-points, spin-polarised) on 4 vCPUs (AMD EPYC).", "PBEsol relaxation (12 atoms, 24 k-points, 7 steps): 13 s on 4 vCPUs (AMD EPYC).", "PBEsol single point with band energies, 2 runs (12 atoms, 48 k-points): 8 s (bands at 4 k-points) and 15 s (bands at 49 k-points) on 4 vCPUs (AMD EPYC).", "Together these used 3.9 vCPU-minutes."]}}